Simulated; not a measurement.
{"formula": "BaZn(CO3)F2", "space_group": "P6_3/m", "property": "surface energy and band edges", "of": {"face": "(0 0 0 1)", "terminations": ["ZnCO3, with F at 2.00 Å beneath it as cut", "F, with Ba at 0.45 Å beneath it as cut"]}, "method": {"name": "r²SCAN on a slab, with HSE06 for the band edges that are marked so", "program": "dft", "known_error": "In our tests on ten faces, ionisation energies were on average 0.4 eV off in HSE06 and 0.8 in r²SCAN, and up to 1.1 and 1.7 too low (MgO), and seven faces' affinities 0.3 and 0.4 eV off on average, and up to 0.9 and 1.2; the surface energy is untested."}, "notes": ["The band edges are the crystal's own, and leave out the face's states in the gap, which either side may hold.", "The cut breaks 14.7 Ba–O (2.95 Å) and 4.9 Zn–F (2.01 Å) bonds per nm², for the two new faces together.", "The slab's two sides differ, so its energy and stress are their means, and any pair of numbers is in the order of the terminations.", "The slab is bare and stoichiometric. A learned potential (PET-OMat) chose its cut and starting positions, from which r²SCAN relaxed it, with its middle held. A reconstruction may have been missed.", "The remaining notes are on the crystal's structure and ground state.", "The gap in r²SCAN is typically 20 to 30% too narrow, by our tests."], "structure": {"cell": {"a": 4.853, "c": 9.812}, "sites": [["Ba", "2b", 0, 0, 0], ["Zn", "2c", "1/3", "2/3", 0.25], ["C", "2d", "2/3", "1/3", 0.25], ["O", "6h", 0.3777, 0.1036, 0.25], ["F", "4f", "1/3", "2/3", 0.0456]], "relaxed_in": "r²SCAN", "starting_structure": "a measured one from the Crystallography Open Database", "slab": {"atoms": 48, "thickness_A": 29.4, "surface_cell": {"a": 4.85, "b": 4.85, "gamma": 120.0}}}, "values": {"mean_surface_energy_J_per_m2": 0.51, "ionisation_energy_eV": [7.0, 6.08], "electron_affinity_eV": [1.21, 0.3], "ionisation_energy_hse06_eV": [7.93, 7.07], "electron_affinity_hse06_eV": [0.79, -0.07], "filled_surface_states_above_valence_top_eV": 0.17, "mean_tensile_surface_stress_averaged_over_directions_N_per_m": 1.1, "outer_atoms_move_out_from_slab_middle_A": [{"Zn": -0.12, "C": 0.04, "O": 0.04}, {"F": 0.03}]}, "ground_state": {"method": "r²SCAN", "program": "dft", "energy_above_hull_meV_per_atom": 0, "magnetic_order": "none"}, "run_times": {"this_property": ["The learned potential PET-OMat, first guess at the structure, which DFT may not use (16 atoms): 10 s on 4 vCPUs (AMD EPYC).", "The learned potential PET-OMat, screening and relaxations of candidate slabs, 3 runs (at most 128 atoms): from 4.2 min (1 face) to 29 min (14 faces) on 16 vCPUs, summing to 41 min.", "r²SCAN single point, 9 runs: from 11 s (32 atoms, 54 k-points) to 78 s (160 atoms, 9 k-points, cell with vacuum) on 16 vCPUs (AMD EPYC), summing to 4.5 min.", "r²SCAN single point, 4 runs: from 8 s (16 atoms, 75 k-points) to 33 s (32 atoms, 25 k-points, cell with vacuum) on 4 vCPUs (AMD EPYC), summing to 85 s.", "r²SCAN relaxation in a fixed cell, 6 runs (cell with vacuum): from 14 s (32 atoms, 16 k-points, 4 steps) to 2.9 min (160 atoms, 4 k-points, 7 steps) on 16 vCPUs (AMD EPYC), summing to 7.3 min.", "r²SCAN single point with band energies, 3 runs (cell with vacuum): from 31 s (48 atoms, 25 k-points, bands at 14 k-points) to 3.7 min (160 atoms, 9 k-points, bands at 12 k-points) on 16 vCPUs (AMD EPYC), summing to 5.9 min.", "r²SCAN single point with band energies, 2 runs (16 atoms, bands at 1 k-point): 7 s (32 k-points) and 8 s (75 k-points) on 4 vCPUs (AMD EPYC).", "HSE06 single point with band energies (16 atoms, 32 k-points, bands at 1 k-point): 16 s on 16 vCPUs (AMD EPYC).", "HSE06 single point, 2 runs (cell with vacuum): 84 s (32 atoms, 9 k-points) and 12 min (64 atoms, 3 k-points) on 16 vCPUs (AMD EPYC).", "HSE06 single point (96 atoms, 4 k-points, cell with vacuum): 2.8 min on 16 vCPUs (AMD EPYC).", "Together these used 20 vCPU-hours.", "These runs were for 3 cuts of its faces together."]}}